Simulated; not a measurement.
{"formula": "KLi2BO3", "space_group": "Pnma", "property": "lattice thermal conductivity", "of": {"temperature_K": 300}, "method": {"name": "the phonons' Boltzmann equation with three-phonon, four-phonon and isotope scattering, and wave-like tunnelling between branches, on forces from r²SCAN", "program": "The DFT code, phono3py 4.13 and FourPhonon 1.3, with our own scripts for the force constants", "known_error": "In our tests near 300 K, some in PBEsol, crystals that were too anharmonic for this method or had imaginary modes came out at 0.3 to 4 times the measured value."}, "notes": ["An element's sites are numbered in the order in which the structure lists them.", "Wavevectors q are in the reciprocal axes of the conventional cell.", "The remaining notes are on the crystal's structure and ground state.", "The gap in r²SCAN is typically 20 to 30% too narrow, by our tests."], "caution": "Some of these results are doubtful; see the notes after them.", "values": {"conductivity_W_per_m_K": null}, "structure": {"cell": {"a": 7.924, "b": 6.382, "c": 6.433}, "sites": [["K", "4c", 0.0061, 0.25, 0.1042], ["Li", "8d", 0.1402, 0.0398, 0.5344], ["B", "4c", 0.3454, 0.25, 0.8292], ["O", "4c", 0.4621, 0.25, 0.9924], ["O", "8d", 0.2111, 0.5597, 0.2571]], "relaxed_in": "r²SCAN", "starting_structure": "a measured one from the Crystallography Open Database"}, "ground_state": {"method": "r²SCAN", "program": "dft", "energy_above_hull_meV_per_atom": 0, "magnetic_order": "none"}, "notes_on_the_results": {"notes": ["The conductivity isn't settled, since the calculation gives its phonons a mean width of 17.0% of their frequencies, counting none as over 100%, which is too wide for the method, whose limit is 8%. That width may be the method's error, since the crystal has stiff bonds, with phonons up to 1392 cm⁻¹, and where such bonds swing, as in a molecular ion, this method can overstate four-phonon scattering. Without four-phonon scattering, whose calculated rates are unsure once they are so high, the mean width would be 6.6%. The fitted force constants give no imaginary phonon.", "The solution itself came to 0.88 W/(m K), as a mean over directions. That and the figures below may be far off, and count as no values. In our tests, crystals that were too anharmonic mostly came out at 0.4 to 0.9 times their measured conductivities, but CuI at 4 times. The force constants were fitted to the forces in 50 randomly displaced supercells, with Born charges found by perturbation theory with r²SCAN.", "By direction, the solution came to 0.72 W/(m K) along a, 0.94 along b and 0.98 along c.", "The heat capacity is 2.41 MJ/(m³ K). In displacements as large as classical thermal motion's, the cubic forces are 17% of the harmonic ones. The strongest bonds set that figure, which says little of a loosely held atom. Over all the modes, most of which carry little heat, the phonons' widths are on average 17.0% of their frequencies, and would be 6.6% without four-phonon scattering. Four-phonon collisions make 39% of the scattering of those that carry the heat.", "Half of the heat is carried by phonons below 109 cm⁻¹, and nine tenths below 474, in a spectrum that reaches 1392 and whose widest gap runs from 926 to 1198. Half is carried by free paths of over 0.51 nm, in modes that hold 7.0% of the heat capacity. Half is carried by phonons that are faster than 1.8 km/s, and half by those that live longer than 0.33 ps. These medians follow whichever modes still carry the heat, so more scattering can raise them.", "By frequency, in steps of 100 cm⁻¹ from zero, the shares of the heat are 47, 22, 17, 3, 3 and 4%, with 4% above 600. By branch, counted from the lowest at each wavevector, the first 6 carry 11, 12, 4, 5, 4 and 4%, and the other 78 together 61%.", "These are the 8 modes with the largest shares of the heat on this mesh of 245 wavevectors, each with its number of equivalent wavevectors, its frequency, speed and lifetime, and their joint share: branch 2 at q = (0, 0, 1/7), ×2, 30 cm⁻¹, 4.0 km/s, 5.2 ps, 5.2%; branch 1 at q = (0, 0, 1/7), ×2, 22 cm⁻¹, 2.9 km/s, 6.1 ps, 3.2%; branch 4 at q = (1/5, 0, 0), ×2, 45 cm⁻¹, 4.3 km/s, 1.5 ps, 2.2%; branch 2 at q = (1/5, 0, 1/7), ×4, 32 cm⁻¹, 2.4 km/s, 2.5 ps, 1.8%; branch 3 at q = (0, 0, 1/7), ×2, 45 cm⁻¹, 5.5 km/s, 0.77 ps, 1.4%; branch 1 at q = (1/5, 0, 1/7), ×4, 28 cm⁻¹, 2.6 km/s, 1.6 ps, 1.3%; branch 2 at q = (0, 1/7, 1/7), ×4, 36 cm⁻¹, 3.1 km/s, 1.1 ps, 1.2%; branch 7 at q = (1/5, 1/7, 1/7), ×8, 78 cm⁻¹, 2.8 km/s, 0.54 ps, 0.9%. The modes nearest Γ also stand for the longer waves that the mesh misses, so their shares, and those of the lowest frequencies, depend on the mesh. The four-phonon rates are sampled at random, so the lifetime and share of a mode that is scattered mostly that way can be far off.", "It would be 50% higher without four-phonon scattering, 1% higher with one isotope of each element, and 1% lower by relaxation times, which treat every collision as resisting the flow. Tunnelling between modes gives 68% of it, or 0.60 W/(m K), which is left out of the shares of the heat above. Our own correction for the longest sound waves, which phono3py's mesh samples poorly, gives 2% of the conductivity. In grains of 100 nm, whose walls scatter every phonon, it is 0.87 W/(m K), or 99% as much. That includes 0.60 W/(m K) of tunnelling, which was calculated again with the walls' scattering added to the modes' widths. Of the heat in those grains, tunnelling aside, half is carried below 114 cm⁻¹ and nine tenths below 478, and the lowest three branches carry 25%. With tunnelling, the conductivity within such a grain is 0.72 W/(m K) along a, 0.94 along b and 0.96 along c. Tunnelling isn't calculated again for the mean values without four-phonon scattering and with one isotope of each element, but is held at 0.60 W/(m K).", "By the fitted force constants, the lowest optical mode at Γ is 39 cm⁻¹, with 90% of its kinetic energy on O (90% on O2); and the lowest mode of the waves that double the cell, at q = (0, 1/2, 0), is 26 cm⁻¹, with 61% of its kinetic energy on O (59% on O2) and 28% on K. Under 40 cm⁻¹ the fit can be off by tens of cm⁻¹, and can hide a weak instability. A mode can be low because its atoms are heavy, so these shares needn't show which atom is held most loosely.", "At 300 K its phonons are strongly damped. Heat then also shifts their frequencies, which is left out, and can change the value by a third or more. The widths and the four-phonon share may be too high, and the conductivity too low, since the crystal has stiff bonds, with phonons up to 1392 cm⁻¹, and where such bonds swing, as in a molecular ion, this method can overstate four-phonon scattering.", "In its harmonic spectrum, by frozen waves, a mode at Γ or on the zone's boundary is too soft, beside the calculation's noise, to be sure of its frequency or that it's real."]}, "run_times": {"this_property": ["Drawing of randomly displaced supercells: 3 s on 4 vCPUs (AMD EPYC).", "r²SCAN single point, 54 runs: from 7 s (84 atoms, 4 k-points) to 29 s (140 atoms, 2×2×2 k-mesh) on 16 vCPUs (AMD EPYC), summing to 10 min.", "r²SCAN DFPT permittivity and Born charges with their ground state (28 atoms, 36 k-points, further k-points of its own for the field's response): 13 s on 16 vCPUs (AMD EPYC).", "phono3py and FourPhonon, phonon Boltzmann transport with three-phonon scattering and randomly sampled four-phonon processes, after a fit of force constants to given forces (28 atoms, 245 three-phonon q-points): 8.5 min on 16 vCPUs (AMD EPYC).", "Together these used 5.1 vCPU-hours."]}}